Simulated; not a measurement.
{"formula": "MgPdSn", "space_group": "Pnma", "property": "relaxed structure and formation energy", "method": {"name": "r²SCAN", "program": "dft", "known_error": "On alloys and other crystals with few anions or none in our tests, it missed measured formation enthalpies by 0.05 eV per atom and volumes by 1.5% on average. Its competing phases and elements may have used any of our builds. Put on one zero, their energies agreed within 0.13 meV per atom in nine of ten, but about one magnetic run in fifty ended in another state."}, "notes": ["A learned potential took the relaxation's first steps, and DFT finished it. No distortion of lower symmetry was looked for, except any that an order of spins or orbitals brings, so the crystal may be unstable against one.", "The values with spin–orbit coupling rest on a further run, with no atom moved. All the others leave it out.", "The hull is built from a list of measured and predicted phases of these elements, in the same method. Most of those were relaxed by a learned potential and then loosely by DFT, which in a few left the potential's cell as it was.", "In our tests the cohesive energies of 22 transition metals missed by 0.4 eV per atom on average, and a compound carries its elements' errors in proportion.", "The states at the Fermi level are averaged over about 0.1 eV.", "The formation energy is relative to hcp Mg, fcc Pd (ferromagnetic in r²SCAN, unlike the real metal; the moments lower that metal by about 10 meV per Pd atom) and grey Sn.", "r²SCAN puts grey tin, the reference for Sn, about 0.1 eV per atom too far below white tin, the metal (against the real difference in Mehl et al., arXiv:2010.07168). So a metal's formation energy can be about 0.1 eV too high for each Sn atom, as our fit to measured intermetallics also finds, with a wide scatter. That changes its energy above the hull only where elemental Sn is a competing phase."], "caution": "Some of these results are doubtful; see the notes after them.", "structure": {"cell": {"a": 6.998, "b": 4.651, "c": 7.434}, "sites": [["Mg", "4c", 0.0248, 0.25, 0.2086], ["Pd", "4c", 0.347, 0.25, 0.958], ["Sn", "4c", 0.2247, 0.25, 0.616]], "relaxed_in": "r²SCAN", "before_relaxation": {"source": "a calculated one from the Alexandria database", "space_group": "Pnma", "cell": {"a": 6.814, "b": 4.739, "c": 7.579}, "sites": [["Mg", "4c", 0.0206, 0.25, 0.2172], ["Pd", "4c", 0.3338, 0.25, 0.9542], ["Sn", "4c", 0.2317, 0.25, 0.6091]]}}, "values": {"formation_energy_eV_per_atom": -0.462, "energy_above_hull_meV_per_atom": 88, "cohesive_energy_eV_per_atom": 3.49, "band_gap_eV": 0.0, "states_at_fermi_level_per_eV_per_atom": 0.28, "unenhanced_sommerfeld_coefficient_mJ_per_K2_per_mol_of_atoms": 0.66, "density_g_per_cm3": 6.85, "volume_Å3_per_atom": 20.16, "magnetic_order": "none", "formation_energy_with_spin_orbit_eV_per_atom": -0.459, "band_gap_with_spin_orbit_eV": 0.0, "states_at_fermi_level_with_spin_orbit_per_eV_per_atom": 0.28, "dimensions_of_bonding": 3, "is_polar": false, "nearest_neighbours_Å": {"Pd–Sn": 2.65, "Mg–Pd": 2.77}, "neighbours": {"Mg": "4 Pd (1 at 2.77, 1 at 2.92 and 2 at 3.11 Å), 6 Sn at 2.99 to 3.34 Å and 2 Mg at 3.55 Å", "Pd": "4 Sn (2 at 2.65, 1 at 2.68 and 1 at 2.70 Å) and 4 Mg (1 at 2.77, 1 at 2.92 and 2 at 3.11 Å)", "Sn": "4 Pd (2 at 2.65, 1 at 2.68 and 1 at 2.70 Å) and 6 Mg at 2.99 to 3.34 Å"}, "shortest_distances_of_other_pairs_Å": {"Pd–Pd": 3.22}, "lowest_mixture_of_other_formulas": [{"formula": "Mg4Pd5Sn4", "space_group": "R3m", "share_of_atoms": 0.65, "formation_energy_eV_per_atom": -0.597, "structure_is_by_analogy": true}, {"formula": "Mg4Pd5Sn6", "space_group": "R3m", "share_of_atoms": 0.25, "formation_energy_eV_per_atom": -0.518, "structure_is_by_analogy": true}, {"formula": "Mg2Sn", "space_group": "Fm-3m", "share_of_atoms": 0.1, "formation_energy_eV_per_atom": -0.26, "structure_is_from": "the Materials Project"}], "energy_above_that_mixture_meV_per_atom": 81}, "notes_on_the_results": {"notes": ["The crystal lies 88 meV per atom above another structure of this formula, one from OQMD in space group F-43m. That structure has a formation energy of −0.550 eV per atom and 20.8 Å³ per atom, and is listed with 3 atoms in its primitive cell. On its own mesh of k-points, that structure's gap is zero in r²SCAN.", "No lower state came from starting with parallel spins."]}, "run_times": {"relaxation_and_ground_state": ["The learned potential PET-MAD, first guess at the structure, which DFT may not use (12 atoms): 16 s on 4 vCPUs (AMD EPYC).", "r²SCAN single point, 4 runs (12 atoms): from 15 s (144 k-points, light settings) to 38 s (144 k-points, spin-polarised, light settings) on 4 vCPUs (Intel Xeon), summing to 1.9 min.", "r²SCAN single point (12 atoms, 400 k-points): 18 s on 16 vCPUs (Intel Xeon).", "r²SCAN relaxation, 2 runs (12 atoms): 23 s (168 k-points, 8 steps) and 24 s (400 k-points, 6 steps) on 16 vCPUs (Intel Xeon).", "r²SCAN single point with band energies (12 atoms, 180 k-points, bands at 176 k-points): 17 s on 16 vCPUs (Intel Xeon).", "r²SCAN single point with density of states (12 atoms, 108 k-points, 864-point k-mesh for the density of states): 14 s on 16 vCPUs (Intel Xeon).", "r²SCAN+SOC single point with density of states (12 atoms, 108 k-points, 864-point k-mesh for the density of states): 71 s on 16 vCPUs (Intel Xeon).", "Together these used 53 vCPU-minutes."]}}